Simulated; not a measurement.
{"step": "Ni(tmeda)(C2H5)Cl* → Ni(tmeda)Cl* + C2H5*", "abbreviations": {"tmeda": "tetramethylethylenediamine, C6H16N2"}, "face": "NiAl(100)", "about": "Part of a network of reactions for the thermal atomic layer deposition of NiAl on itself. The slab was cut from the crystal at rev-vdW-DF2's lattice (a = 2.881 Å), and is 8.6 Å thick, with its lowest 57% of atoms held and Al outermost. In rev-vdW-DF2 its surface energy is 26% above that of the lowest face that was tried, (110), at chemical potentials midway between those of the film's equilibria with its two neighbouring solids. In rev-vdW-DF2's tests of this slab with Cl, CO and an adatom, a finer k-mesh than the energies' moved an energy of adsorption by up to 0.02 eV (1.4%), a wider cell (where the site was the same) by 0.007 eV (0.4%), and more held layers by 0.03 eV (1.9%), where the percentages are of those energies' mean size.", "method": "Plane-wave PAW DFT in our DFT code. rev-vdW-DF2 made the structures and vibrations, from starts that learned potentials proposed, and r²SCAN+rVV10, optB88-vdW and RPBE are single points on those structures. optB88-vdW is close kin to rev-vdW-DF2, so their agreement shows little, and RPBE has no dispersion, so it binds large fragments too weakly. A star marks what is adsorbed. Each fragment is alone in its cell on a clean face, where a film that grows is crowded and rough. Energies are electronic, with no zero-point energy unless they say so. The slab is Al72Ni54, with its lowest 72 atoms held, in a cell of 1.49 nm² by 30 Å, with a dipole correction. Its k-mesh is 2×2 shifted for structures and 3×3 shifted for energies, which are extrapolated from a Gaussian smearing of 0.2 eV. Each energy had a search for lower electronic states. rev-vdW-DF2's also tested for a magnet, and the other methods have spin only where it found one. Wavenumbers are with the slab held still, so by the reduced mass the stretch of a bond to one of its atoms is too low, by up to about half where that atom is much the lighter. Reactants and products are each at their lowest found, and apart, from runs that aren't among those timed here. Atoms count as bonded within 1.22 times the sum of their covalent radii plus 0.1 Å, and hollows of different stacking aren't told apart.", "search": "The learned potential PET-MAD began 18 scans and 40 guesses with the bonds half made, and refined the lowest, which it also tried at 24 other places. Another learned potential climbed from 32 copies of the lowest tops. DFT tried 2 of the lowest paths, and a lower one may exist. Moves between sites and conformers are taken to be faster than the step. One calculator jumped between all these structures, which is the likely cause of any warning on its trajectory's energy.", "known_errors": ["Against 15 barriers of small molecules on Ru, Rh, Ir and NiAl, derived from measurements (three are those of functionals that match molecular beams, one of them RPBE), the mean absolute error was 0.41 eV (46% of the mean size) in rev-vdW-DF2, 0.50 (55%) in r²SCAN+rVV10, 0.35 (39%) in optB88-vdW and 0.16 (18%) in RPBE. On average rev-vdW-DF2 put the 7 from the gas 0.56 eV (77%) too low, the 5 splittings on the surface 0.29 eV (31%) too low and the 3 recombinations 0.28 eV (22%) too high. In rev-vdW-DF2, 29 differences between them of over 0.2 eV (0.87 on average) were 58% off, and 86% had the right sign. So rev-vdW-DF2 missed our pass mark (0.2 eV and 25%, with differences under 50% off and 85% right in sign). RPBE met it. Trends between faces are barely tested. No measured case had a halogen, a precursor or a large ligand, or was on Mo or a silicide.", "In all 26 whole reactions that were checked against tabulated enthalpies (of metal halides, carbonyls and RuO₄), all four methods put the way from the gaseous precursor to the film too far uphill, by a mean 1.6 to 1.9 eV a molecule (47% to 57% of the mean size). Their spread doesn't show this error, and how it's shared among the steps is unknown.", "A random 162 steps were searched again on PET-MAD alone, about three times as hard and from another seed. In rev-vdW-DF2 its top was over 0.1 eV lower (about 14% of a typical barrier) in 24, and that much higher in 11. Only 10 of the lower ones were converged saddles that lead to the products, and those were at most 0.5 eV lower.", "As a test of the program alone, VASP made r²SCAN+rVV10 single points on the same structures for 1099 steps of smaller fragments without spin. Its barriers differed from our DFT code's by a mean 0.004 eV (0.6% of their mean size), and by at most 0.03."], "outcome": "On the lowest proposed path DFT found no saddle, and its start relaxed straight to the products. The top is no stationary point: DFT relaxed it with its reacting coordinates held where PET-MAD's path was highest, and with springs on any other bond within the adsorbate that was about to part. Its distances from the slab were held too, as a first relaxation slid away from that point or was otherwise unsound.", "top_above_the_reactants_eV": {"r²SCAN+rVV10": 0.05, "optB88-vdW": 0.03, "RPBE": -0.29}, "reaction_energy_eV": {"rev-vdW-DF2": -2.61, "r²SCAN+rVV10": -2.7, "optB88-vdW": -2.59, "RPBE": -2.49, "range": "0.21 eV, 8% of their mean size (0.11 eV without RPBE)", "signs": "agree"}, "rates": {"about": "By transition-state theory, at kT/h over the highest in free energy of the top and the two sides, with no tunnelling, diffusion or count of equivalent paths. Where two fragments meet, a constant is per site, and is to be multiplied by both coverages. The adsorbate's atoms vibrate harmonically on a rigid slab, with imaginary modes and those under 50 cm⁻¹ raised to that, which understates the entropy of what is loosely bound.", "°C": [200, 300, 400], "forward": "In every method its free energy only falls, so it's at the theory's ceiling of kT/h, about 1e13 per s.", "backward": {"rev-vdW-DF2_zero_point_change_to_the_top_eV": -0.06, "rev-vdW-DF2_prefactor_over_the_top_at_300_°C_per_s": "3.6e+13", "log10_rate_constant_per_s": {"rev-vdW-DF2": [-14.6, -9.6, -6.2], "r²SCAN+rVV10": [-15.5, -10.4, -6.8], "optB88-vdW": [-14.3, -9.4, -5.9], "RPBE": [-13.3, -8.6, -5.3], "range": [2.2, 1.8, 1.5], "range_without_RPBE": [1.2, 1.0, 0.9]}}}, "in_rev-vdW-DF2": {"apart": {"Ni(tmeda)(C2H5)Cl*": "Ni to 2 Al; H to 1 Al; Cl to 2 Al", "Ni(tmeda)Cl*": "Ni to 4 Al and 1 Ni; N to 1 Al; Cl to 1 Al", "C2H5*": "C to 1 Al"}, "along_the_path": {"top": {"eV_against_the_top_on_the_structures_mesh": 0.0, "parting_Ni1–C2_Å": 1.93, "bonded": "Ni to 2 Al; Cl to 1 Al"}, "after": {"eV_against_the_top_on_the_structures_mesh": -1.38, "parting_Ni1–C2_Å": 2.74, "bonded": "Ni to 4 Al; C to 1 Al; Cl to 1 Al"}}, "at_the_top": {"bonds_to_the_slab_Å": {"Ni1–Al(s)": [2.35, 2.42], "Cl33–Al(s)": [2.23]}, "own_bonds_Å": {"Ni1–C2": 1.93, "C2–C5": 1.54, "C9–N13": 1.46, "N13–C14": 1.46, "N13–C18": 1.46, "C18–C21": 1.53, "Ni1–N24": 2.18, "C21–N24": 1.5, "N24–C25": 1.49, "N24–C29": 1.48, "Ni1–Cl33": 2.51}, "bader_charge_e": -1.57, "bader_charges_e": {"Ni1": -0.37, "C2": -0.2, "C5": 0.02, "C9": 0.33, "N13": -0.94, "C14": 0.34, "C18": 0.34, "C21": 0.29, "N24": -0.91, "C25": 0.27, "C29": 0.29, "Cl33": -0.81}, "work_function_eV": {"clean": 4.24, "with_it": 3.49}, "largest_move_of_a_slab_atom_Å": 0.13, "wavenumbers_cm-1": "33i 38 40 41 64 72 76 85 95 103 124 129 147 157 175 199 211 219 233 249 257 270 287 303 318 334 357 392 443 455 472 500 552 627 769 791 889 890 945 952 963 974 999 1018 1032 1068 1078 1083 1111 1115 1137 1151 1185 1188 1203 1247 1281 1304 1312 1345 1347 1371 1380 1392 1405 1412 1418 1422 1427 1427 1431 1434 1438 1441 1446 1449 1455 1459 2550 2779 2803 2816 2862 2865 2873 2879 2914 2969 2974 2977 2981 2982 2996 3017 3026 3028 3033 3034 3038", "structure_Å": "Ni1 0.00 0.00 1.93; C2 -0.80 -1.70 2.37; H3 -1.90 -1.51 2.38; H4 -0.71 -2.55 1.64; C5 -0.31 -2.27 3.71; H6 -0.84 -1.81 4.56; H7 -0.50 -3.36 3.77; H8 0.77 -2.11 3.86; C9 3.42 -0.06 5.41; H10 3.74 0.61 4.59; H11 3.74 0.39 6.38; H12 3.94 -1.02 5.29; N13 1.98 -0.27 5.35; C14 1.58 -1.16 6.43; H15 0.50 -1.36 6.41; H16 2.10 -2.12 6.32; H17 1.83 -0.74 7.43; C18 1.27 1.01 5.42; H19 1.79 1.71 4.75; H20 1.34 1.44 6.44; C21 -0.21 0.94 5.05; H22 -0.75 1.68 5.67; H23 -0.62 -0.05 5.32; N24 -0.62 1.21 3.63; C25 -0.26 2.62 3.32; H26 0.82 2.73 3.19; H27 -0.76 2.92 2.39; H28 -0.60 3.30 4.13; C29 -2.10 1.13 3.62; H30 -2.53 1.81 4.37; H31 -2.48 1.41 2.63; H32 -2.42 0.10 3.84; Cl33 2.43 0.55 2.26; Al(s) -1.42 0.59 0.06; Al(s) 0.50 -1.34 0.06; Al(s) 2.57 0.66 0.04"}}, "notes": ["Whatever has over nine atoms other than H is in a wider cell than the rest. Each energy is taken against its own cell's clean slab.", "In RPBE the top lies below the reactants or the products, so the barrier is only the rise to the higher of those."], "doubts": ["Some of these results are doubtful; see the notes after them."], "notes_on_the_results": {"doubts": ["Ni(tmeda)(C2H5)Cl* has a pose 1.27 eV lower in rev-vdW-DF2 that counts as broken, though its Ni–C distance is only 2.58 Å, so its energy depends on where a bond is taken to end."]}, "run_times": ["a search for a fragment's poses with the learned potential PET-MAD (159 atoms): 2,377 s on 16 vCPUs (Intel Xeon).", "a search for a step's saddles with the learned potential PET-MAD (159 atoms): 2,705 s on 16 vCPUs (AMD EPYC).", "rev-vdW-DF2 search for a saddle and its ends in our DFT code, with the learned potential PET-MAD choosing the steps, 2 runs (159 atoms): 923 to 3,474 s each on 16 vCPUs (AMD EPYC, Intel Xeon).", "rev-vdW-DF2 relaxation of a slab in our DFT code (126 atoms): 69 s on 16 vCPUs (Intel Xeon).", "rev-vdW-DF2 single point on a slab in our DFT code, with a search for lower electronic states, 2 runs (126 atoms): 56 to 1,028 s each on 16 vCPUs (Intel Xeon).", "r²SCAN+rVV10 single point on a slab in our DFT code, with a search for lower electronic states, 2 runs (126 to 159 atoms): 351 to 385 s each on 16 vCPUs (AMD EPYC).", "optB88-vdW single point on a slab in our DFT code, with a search for lower electronic states, 2 runs (126 to 159 atoms): 115 to 435 s each on 16 vCPUs (AMD EPYC, Intel Xeon).", "RPBE single point on a slab in our DFT code, with a search for lower electronic states, 2 runs (126 to 159 atoms): 76 to 154 s each on 16 vCPUs (AMD EPYC, Intel Xeon).", "searches for saddles and their ends with a learned potential, and not DFT (159 atoms): 27 s on one shared H100.", "rev-vdW-DF2 relaxation of a held top in our DFT code, with the learned potential PET-MAD choosing the steps (159 atoms): 117 s on 16 vCPUs (AMD EPYC).", "a run of our DFT code that needed more memory (159 atoms): 982 s on 16 vCPUs (AMD EPYC).", "rev-vdW-DF2 single point on a slab in our DFT code, with a search for lower electronic states (159 atoms): 319 s on 32 vCPUs (AMD EPYC).", "rev-vdW-DF2 force constants of an adsorbate by finite differences in our DFT code, 6 runs (159 atoms): 1,053 to 3,039 s each on 16 vCPUs (AMD EPYC, Intel Xeon)."]}